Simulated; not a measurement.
{"formula": "C17H8Fe2O5", "space_group": "P-1", "property": "effective masses", "method": {"name": "r²SCAN+rVV10 without spin–orbit coupling or phonons, as the bare bands' conductivity masses, averaged over each edge's carriers at 300 K", "program": "The DFT code and BoltzTraP2 26.3.1"}, "notes": ["A carrier's mass is the harmonic mean over directions.", "The distance to the next band is the least at one k-point, among the states within 0.1 eV of the edge.", "A density-of-states mass gives the effective density of states at 300 K, and can lie under the conductivity mass where a band isn't parabolic.", "Values are capped at 50 mₑ. A heavier mass is only rough, and the interpolation's noise can make it far too light.", "Coordinates of k are in the reciprocal axes of the conventional cell.", "The remaining notes are on the crystal's structure and ground state.", "In a crystal of molecules, the gap in r²SCAN+rVV10 was typically 35 to 45% narrower than by G₀W₀ in our tests."], "caution": "Some of these results are doubtful; see the notes after them.", "values": {"electron_mass_mₑ": 15, "electron_masses_by_direction_mₑ": {"at 20° from [1−10]": 7.7, "at 23° from [011]": 24, "at 8° from [11−1]": 39}, "electron_density_of_states_mass_mₑ": 11, "effective_density_of_conduction_states_at_300_K_per_cm3": 9.2e+20, "conduction_bottom_at": "near k = (0, 0.07, −0.33)", "distance_to_the_next_conduction_band_eV": 0.0, "hole_mass_mₑ": 15, "hole_masses_by_direction_mₑ": {"along [1−10]": 6.5, "at 3° from [110]": 22, "at 3° from the normal to the ab plane": "over 50"}, "hole_density_of_states_mass_mₑ": 9.5, "effective_density_of_valence_states_at_300_K_per_cm3": 7.4e+20, "valence_top_at": "Γ", "distance_to_the_next_valence_band_eV": 0.0}, "structure": {"cell": {"a": 7.574, "b": 7.795, "c": 12.818, "alpha": 88.04, "beta": 79.06, "gamma": 69.14}, "sites": [["Fe", "2i", 0.1556, 0.1349, 0.2195], ["Fe", "2i", 0.1916, 0.6281, 0.6683], ["H", "2i", 0.0091, 0.8437, 0.252], ["H", "2i", 0.1533, 0.1724, -0.0047], ["H", "2i", 0.1428, 0.5141, 0.0413], ["H", "2i", 0.2036, 0.8686, 0.074], ["H", "2i", 0.3282, 0.909, 0.5816], ["H", "2i", 0.3696, 0.6907, 0.2158], ["H", "2i", 0.4103, 0.4241, 0.4036], ["H", "2i", 0.4555, 0.2847, 0.9632], ["C", "2i", 0.018, 0.0259, 0.7862], ["C", "2i", 0.0568, 0.1655, 0.0681], ["C", "2i", 0.0892, 0.9887, 0.1135], ["C", "2i", 0.0881, 0.3778, 0.2518], ["C", "2i", 0.1192, 0.6708, 0.5463], ["C", "2i", 0.1337, 0.6917, 0.9092], ["C", "2i", 0.1857, 0.8679, 0.7454], ["C", "2i", 0.2159, 0.5376, 0.964], ["C", "2i", 0.2463, 0.3924, 0.6524], ["C", "2i", 0.2452, 0.7125, 0.8117], ["C", "2i", 0.2381, 0.037, 0.3349], ["C", "2i", 0.327, 0.8232, 0.6492], ["C", "2i", 0.3879, 0.0942, 0.1542], ["C", "2i", 0.3968, 0.4044, 0.9177], ["C", "2i", 0.4194, 0.5781, 0.7614], ["C", "2i", 0.4648, 0.6443, 0.6564], ["C", "2i", 0.4969, 0.4169, 0.8181], ["O", "2i", 0.074, 0.6982, 0.4646], ["O", "2i", 0.133, 0.508, 0.245], ["O", "2i", 0.2854, 0.2368, 0.6413], ["O", "2i", 0.2965, 0.9746, 0.4096], ["O", "2i", 0.4562, 0.9339, 0.8905]], "relaxed_in": "r²SCAN+rVV10", "starting_structure": "a measured one from the Crystallography Open Database"}, "ground_state": {"method": "r²SCAN+rVV10", "program": "dft", "energy_above_hull_meV_per_atom": 314, "magnetic_order": "none"}, "notes_on_the_results": {"notes": ["The valence band comes within 0.02 eV of its top at a point near k = (0, 0.07, −0.33) too.", "Holes, whose edge lies at Γ: 6.46 mₑ along [1−10], 22.0 at 3° from [110] and 210 at 3° from the normal to the ab plane, with a harmonic mean of 14.6. Their band comes within 0.02 eV of that edge at a point near k = (0, 0.07, −0.33), where the gap counts as direct. Their density-of-states mass, with all bands and valleys, is 9.50 mₑ. At the edge's own wavevector, the next band lies 0.06 eV lower. Among the states within 0.1 eV of the edge, that vertical distance falls to zero.", "HSE06 puts the conduction bottom at zone-boundary point k = (0.5, 0.5, 0.5), so the electrons' masses may differ from these.", "HSE06 puts the valence top at zone-boundary point k = (0.5, 0.5, 0.5), so the holes' masses may differ from these.", "The remaining notes are on the crystal's structure and ground state.", "Its volume ends 5% smaller than in the measured structure from which it began. The calculation leaves out thermal and zero-point expansion."], "on_the_method": {"known_error": "We have no test on crystals of molecules or on bands as narrow as its electrons' and holes', whose masses depend strongly on the functional, and whose real carriers often hop as small polarons."}}, "run_times": {"this_property": ["r²SCAN+rVV10 single point with band energies, 6 runs (64 atoms, 18 k-points): from 25 s (bands at 2 k-points) to 2.6 min (bands at 320 k-points) on 16 vCPUs (Intel Xeon), summing to 8.7 min.", "BoltzTraP2, band interpolation and Boltzmann transport (64 atoms, 8 bands, 424 irreducible k-points): 4 s on 4 vCPUs (Intel Xeon).", "Together these used 2.3 vCPU-hours."]}}